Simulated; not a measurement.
{"property": "capture of carriers at a defect's level", "host": "zircon, ZrSiO₄", "formula": "ZrSiO4", "space_group": "I4_1/amd", "defect": "P on a site of Si", "symbol": "P_Si", "level": "(+1/0)", "series": ["Capture at the levels of P_Si in zircon, ZrSiO₄", "Capture at the (+1/0) level of P_Si in zircon, ZrSiO₄, alone and with a neighbouring defect", "Capture at the (+1/0) level of defects on a site of Si in zircon, ZrSiO₄", "Capture at the (+1/0) level of P on a cation's site, in several hosts"], "method": "Every value is calculated by DFT, and not measured, in our plane-wave PAW DFT code. Each is under its method's name: the screened hybrid HSE06; DD-r²SCAN, which is r²SCAN with a share of 1/ε∞ = 0.257 of unscreened exact exchange; the middle-range hybrid HISS; or plain r²SCAN, whose gap is too narrow. The cell has 180 sites, on r²SCAN's lattice, with one mean-value k-point and smooth cutoffs centred on 510 eV (HSE06 and HISS) and 540 eV (DD-r²SCAN and r²SCAN). Each charge's start came from a search of many sites, shapes and spins in r²SCAN and HSE06, on an earlier build. HSE06 relaxed those starts. To find two states that a downhill path joins, one charge's structure is then given the other charge and relaxed. Each method relaxed both states at those spins, and followed each along the line through the minima, with closed shells kept unpolarised. Lower electronic states were searched for at both minima's structures, and not at the other points. The points take a looser SCF tolerance than the default, which moved a test's energy by under 0.2 meV. Where the carrier leaves its orbital on the defect, the difference of the two curves is extended as a straight line. Levels have Kumagai and Oba's correction (Phys. Rev. B 89, 195205), and count from that method's own band edges. The ions beyond the cell are added, as a second vibration that a point charge displaces, to the relaxation energies, Huang–Rhys factors, light, barriers and cross-sections. Cross-sections follow Alkauskas, Yan and Van de Walle (Phys. Rev. B 90, 075202), on each method's anharmonic curves. All take HSE06's electron–phonon coupling with the bands within 26 meV of the edge, uncorrected for the cell's charge, and a point charge's Sommerfeld factor at HSE06's harmonic mean mass. That analysis is by our own code. There is no spin–orbit coupling, dispersion term, vibrational entropy or narrowing of the gap by vibrations.", "lab_check": {"result": "This kind missed most of the marks that were set before it was compared with measurements. Only its levels passed. The figures are HSE06's, mostly for Si, Ge and GaN, and no gate oxide or silicon nitride was checked.", "levels": "Passed in HSE06 and DD-r²SCAN, and missed in the other two. 55 of 57 were found, and missed by 0.13 eV on average (10% of the gap), and by up to 0.67. DD-r²SCAN's missed by 0.13, HISS's by 0.18 and r²SCAN's by 0.28. Differences within a host missed by 0.14 eV, which is 90% of their mean size, though those over 0.2 eV had the right sign in 93% of pairs. The only three in oxides (Ga₂O₃ and ZnO) were all about 0.4 eV too shallow (34 to 71% of their depth). HSE06's gaps of GaN and AlN are 8% too narrow, and the other hybrids' 5 to 16% too wide. Oxides' gaps may be further off.", "relaxation_energies": "Missed. 20 were too large by 0.17 eV on average (53% of the measured mean), as an offset and not a factor, and the other hybrids' were larger still. In GaN about 0.07 eV of that comes from how the measured ones are defined. Changes within a host were good to 28%, and those over 0.1 eV had the right sign in 96% of pairs. Ten phonon energies were 37% too low, largely as they leave out the ions beyond the cell.", "light": "Missed. All 16 energies were too low, by 0.45 eV on average (17%; DD-r²SCAN's missed by 12% and HISS's by 11%) and by up to 1.3 in ZnO, though changes over 0.2 eV within a host all had the right sign. Ten widths in GaN were within 11% on average, but their order was unreliable.", "cross_sections": "Missed badly. 30 of 44 got a value. The 16 that release under three times their relaxation energy were off by a median factor of 10, and by up to 10⁵. The other 14 were off by a median factor of about 6,000, and by up to 10¹⁰ or more, nearly all too low, as were all 7 at attractive centres.", "barriers": "Missed. The cross-sections' own had a value for only 11, which missed by 0.02 eV on average, or as much as their size. Of the 16 classical barriers on the curves, 8 were under 0.1 eV, and the rest were 0.12 to 2.3 eV. So a high barrier or a small cross-section here doesn't show that the real capture is slow."}, "known_error": "A random sample, of 69 levels of 25 defects, was repeated in HSE06 in a cell about twice as large, at one k-point. In gaps over 2 eV the levels moved by 0.3% of the gap on average, the relaxation energies by 1.5% of their mean and the barriers by 5% of theirs. In narrower gaps those were 1.3%, 7% and 27%, the last mostly in a few cases. Cross-sections typically moved under twofold, but at worst by over 10⁵ (in Ge). By the later, fuller set of those repeats, about one in nine distances between the minima, and one in seven Huang–Rhys factors, moved by 10% or more. Searching 26 crossings in all coordinates changed their barriers by about 20% of their mean, and lowered 5 by over 0.1 eV. In a small cell, VASP's HSE06 repeated 172 sums of the two relaxation energies to 0.3% of their mean in the wider gaps, and to 0.5% in the narrower. In one more it ended in another electronic state, and was 55% higher. A barrier that rests on an extended curve is rough. Searching 61 defects again, with three times the random moves, found a lower state at 7 of their 183 stable charges (4%).", "definitions": "Q is the mass-weighted distance along the straight line from the higher charge's minimum (x = 0) to the lower's (x = 1). A charge's relaxation energy is its energy at the other's structure above its own minimum. Its phonon energy is from the cell's curvature along Q about that minimum, and its Huang–Rhys factor counts the phonons in its relaxation. A barrier on the curves is the least classical energy at which the two states meet, with the carrier at its band's edge. Tunnelling or a crossing off the line can make a real activation energy far lower, and a repulsive centre's field adds to it. Marcus's is (released − λ)²/4λ, for the mean relaxation energy λ, where the two are within twofold. A capture is inverted if it releases more than the final charge's relaxation energy. Light's energies are vertical ones, between the level and that band's edge. They're given where they lie in the gap and both charges keep the carrier on the defect, and don't show that it glows. A width is at half height, for a Gaussian. It takes one vibration along the line for all those in the cell, and so is narrower than they would give wherever soft and stiff ones both take part. A cross-section is for direct capture by many phonons alone, into one final structure, and is the coefficient over √(3kT/m), with the density-of-states mass. It leaves out capture through excited or hydrogen-like states, other vibrations, Auger capture and light, so a real one can be far larger. The carrier is taken to be in its band, though many oxides trap holes by themselves. A host's atom between the sites, with an empty site beside it, has sometimes just swung aside by about 1 Å, with its bonds whole. A small v is a vacancy.", "notes_with_values_in_HSE06_unless_they_name_another_method": ["Some of these results are doubtful; see the notes after them."], "band_gap_eV": {"HSE06": 6.46, "DD-r²SCAN": 7.68, "HISS": 7.42, "r²SCAN": 5.24}, "level_above_valence_band_eV": {"HSE06": 5.96, "DD-r²SCAN": 6.58, "HISS": 6.54, "r²SCAN": 5.07}, "distance_between_the_minima_u½Å": {"HSE06": 1.27, "DD-r²SCAN": 1.35, "HISS": 1.36, "r²SCAN": 0.45}, "longest_move_of_an_atom_Å": {"HSE06": 0.09, "DD-r²SCAN": 0.09, "HISS": 0.09, "r²SCAN": 0.02}, "part_of_each_relaxation_energy_from_ions_beyond_the_cell_eV": 0.29, "states": [{"charge": 1, "net_spin_μB": 0, "structure_in_HSE06": "One P lies on a 4-fold site of Si, with 4 O at 1.54 Å.", "relaxation_energy_eV": {"HSE06": 0.86, "DD-r²SCAN": 0.94, "HISS": 0.96, "r²SCAN": 0.37}, "phonon_energy_meV": {"HSE06": 55, "DD-r²SCAN": 55, "HISS": 56, "r²SCAN": 58}, "Huang_Rhys_factor": {"HSE06": 13.0, "DD-r²SCAN": 15.0, "HISS": 15.0, "r²SCAN": 4.4}}, {"charge": 0, "net_spin_μB": 1, "structure_in_HSE06": "One P lies on a 4-fold site of Si, with 4 O at 1.52 to 1.54 Å.", "relaxation_is_a_rough_one_from_an_extended_curve_in": "HSE06, DD-r²SCAN and r²SCAN", "relaxation_energy_eV": {"HSE06": 0.74, "DD-r²SCAN": 0.87, "HISS": 0.9, "r²SCAN": 0.34}, "phonon_energy_meV": {"HSE06": 50, "DD-r²SCAN": 53, "HISS": 54, "r²SCAN": 41}, "Huang_Rhys_factor": {"HSE06": 12.0, "DD-r²SCAN": 14.0, "HISS": 14.0, "r²SCAN": 4.1}}], "electron_capture": {"reaction": "P_Si(+1) + e⁻ → P_Si(0)", "centre": "attractive", "energy_released_eV": {"HSE06": 0.5, "DD-r²SCAN": 1.09, "HISS": 0.88, "r²SCAN": 0.17}, "barrier_rests_on_an_extended_curve_in": "HSE06, DD-r²SCAN, HISS and r²SCAN", "barrier_on_the_curves_eV": {"HSE06": 0.02, "DD-r²SCAN": 0.02, "HISS": 0.0, "r²SCAN": 0.02}, "Marcus's_barrier_eV": {"HSE06": 0.03, "DD-r²SCAN": 0.01, "HISS": 0.0, "r²SCAN": 0.02}, "absorbed_light_that_frees_the_carrier_eV": {"HSE06": 1.35, "DD-r²SCAN": 2.03, "HISS": 1.84, "r²SCAN": 0.54}, "doubts_on_the_cross_section": "A value over 9.9e-15 cm² passes what s-wave scattering allows at 300 K, so it only shows that the capture is very fast.", "direct_multiphonon_cross_section_at_300_K_cm²": {"HSE06": 1.8e-13, "DD-r²SCAN": 2.8e-13, "HISS": 3.5e-13, "r²SCAN": 3.7e-14}, "its_range_among_the_hybrids_in_decades": 0.3, "in_HSE06": {"coupling_eV_per_u½Å": 0.041, "coupling_taken_at": "P_Si(0)", "Sommerfeld_factor_at_300_K": 23.0, "coefficient_at_300_K_cm³_per_s": 1e-06, "cross_section_cm²": {"150 K": 3.7e-13, "450 K": 1.1e-13}, "its_activation_energy_near_300_K_eV": -0.03}}, "hole_capture": {"reaction": "P_Si(0) + h⁺ → P_Si(+1)", "centre": "neutral", "energy_released_eV": {"HSE06": 5.96, "DD-r²SCAN": 6.58, "HISS": 6.54, "r²SCAN": 5.07}, "barrier_rests_on_an_extended_curve_in": "r²SCAN", "barrier_on_the_curves_eV": {"HSE06": "over 2.5", "DD-r²SCAN": "over 2.5", "HISS": "over 2.5", "r²SCAN": "over 2.5"}, "Marcus's_barrier_eV": {"HSE06": "over 2.5", "DD-r²SCAN": "over 2.5", "HISS": "over 2.5", "r²SCAN": "over 2.5"}, "emitted_light_eV": {"HSE06": 5.11, "DD-r²SCAN": 5.65, "HISS": 5.57, "r²SCAN": 4.69}, "its_width_at_0_K_eV": {"HSE06": 0.58, "DD-r²SCAN": 0.59, "HISS": 0.6, "r²SCAN": 0.44}, "doubts_on_the_cross_section": "In HSE06 the capture releases over three times its relaxation energy, where one vibration gives far too little, and other routes usually take over.", "direct_multiphonon_cross_section_at_300_K_cm²": {"HSE06": "under 1e-24", "DD-r²SCAN": "under 1e-24", "HISS": "under 1e-24", "r²SCAN": "under 1e-24"}, "in_HSE06": {"coupling_eV_per_u½Å": 0.013, "coupling_taken_at": "P_Si(0)", "Sommerfeld_factor_at_300_K": 1.0}}, "agreement_between_methods": {"the_level_lies": {"in the gap's upper half": "HSE06, DD-r²SCAN, HISS and r²SCAN"}, "the_lower_barrier_on_the_curves_is": {"the electron's": "HSE06, DD-r²SCAN, HISS and r²SCAN"}, "the_electron's_capture_is": {"not inverted": "HSE06, HISS and r²SCAN", "inverted": "DD-r²SCAN"}, "the_hole's_capture_is": {"inverted": "HSE06, DD-r²SCAN, HISS and r²SCAN"}, "range_of_λ_among_the_hybrids_as_percent_of_its_mean": 15}, "atoms_in_HSE06": {"orbital_that_takes_the_carrier": "By Löwdin's projections at x = 0.5 and one k-point, which can make like atoms differ, it has 70% on Zr3 (mostly d), and 10% on the half of the atoms that is furthest from the defect.", "bonds_and_near_distances_that_change_most_Å_from_+1_to_0": ["Zr3–O7 2.093 → 2.190", "O7–Zr7 2.282 → 2.192", "O6–Zr6 2.271 → 2.186", "O5–Zr5 2.271 → 2.187", "O5–Zr3 2.135 → 2.214", "Zr3–O6 2.136 → 2.215"], "columns": "atom | place at x = 0, in Å from the defect's middle | move to x = 1, in Å | moments at x = 0 and 1, in μB | Bader charges likewise", "nearest_atoms": ["P1 | 0.00 0.00 0.00 | 0.04 0.00 0.00 | 0.00 0.01 | 3.89 3.89", "O1 | 0.00 1.18 -0.99 | 0.03 0.00 -0.01 | 0.00 0.00 | -1.53 -1.53", "O2 | 0.00 -1.18 -0.99 | 0.03 0.00 -0.01 | 0.00 0.00 | -1.53 -1.53", "O3 | -1.18 0.00 0.99 | 0.07 0.00 0.00 | 0.00 0.02 | -1.53 -1.55", "O4 | 1.18 0.00 0.99 | 0.05 0.00 -0.02 | 0.00 0.00 | -1.53 -1.53", "Zr1 | 0.00 3.37 -1.48 | -0.01 0.00 0.00 | 0.00 0.00 | 2.82 2.81", "Zr2 | 0.00 -3.37 -1.48 | 0.00 0.00 0.00 | 0.00 0.00 | 2.82 2.81", "Zr3 | -3.37 0.00 1.48 | 0.03 0.00 0.00 | 0.00 0.74 | 2.82 2.31", "Zr4 | 3.37 0.00 1.48 | 0.00 0.00 0.00 | 0.00 0.00 | 2.82 2.81", "O5 | -3.31 2.09 1.91 | -0.01 0.08 -0.02 | 0.00 0.03 | -1.53 -1.54", "O6 | -3.31 -2.09 1.91 | -0.01 -0.09 -0.02 | 0.00 0.03 | -1.53 -1.55", "Zr5 | -3.32 3.32 0.00 | 0.00 -0.02 0.02 | 0.00 0.01 | 2.82 2.81", "Zr6 | -3.32 -3.32 0.00 | 0.00 0.02 0.02 | 0.00 0.01 | 2.82 2.81", "O7 | -5.42 0.00 1.07 | -0.07 0.00 0.02 | 0.00 0.03 | -1.52 -1.54", "Zr7 | -6.64 0.00 3.00 | 0.03 0.00 -0.03 | 0.00 0.01 | 2.82 2.81"]}, "curves_in_HSE06": {"columns": "x | Q in u½Å | the cell's energy in eV above its own minimum, of P_Si(+1) | of P_Si(0). Brackets mark a point that the curve leaves out, as one charge's electrons are changing their state there or before it, and a dash one that wasn't obtained.", "points": ["-2.04 | -2.58 | 2.611 | –", "-1.51 | -1.92 | 1.409 | –", "-1.00 | -1.27 | 0.607 | –", "-0.49 | -0.63 | 0.144 | (0.436)", "0.00 | 0.00 | 0.000 | (0.294)", "0.25 | 0.32 | 0.036 | (0.212)", "0.50 | 0.63 | 0.143 | 0.109", "0.75 | 0.95 | 0.320 | 0.029", "1.00 | 1.27 | 0.565 | 0.000", "1.55 | 1.97 | 1.341 | 0.154", "2.08 | 2.64 | 2.390 | 0.604", "2.65 | 3.35 | 3.810 | 1.400", "3.24 | 4.10 | 5.649 | 2.600"]}, "host_crystal": {"primitive_cell_Å": ["3.3114 3.3114 2.9940", "-3.3114 -3.3114 2.9940", "3.3114 -3.3114 -2.9940"], "supercell_matrix": [[-3, -2, -2], [2, 0, -1], [0, -1, 2]], "nearest_image_Å": 13.8, "means_over_directions_in_r²SCAN": {"optical_permittivity": 3.89, "static_permittivity": 12.4, "mean_longitudinal_optical_phonon_meV": 97}, "masses_of_one_band_and_valley_in_HSE06": {"electron": {"density_of_states": 4.3, "harmonic_mean": 3.1}, "hole": {"density_of_states": 3.8, "harmonic_mean": 2.2}}}, "notes_on_the_results": {"notes_with_values_in_HSE06_unless_they_name_another_method": ["P_Si(0) is never the lowest charge (a negative U), by at least 0.35 eV: +1 and -1 are equal at 5.62 eV from the valence band's edge.", "In HISS the carrier changes its orbital on the defect between the minima. The curves keep to one orbital, so barriers beyond that change are less sure."]}, "run_times": ["HSE06 relaxation and search for lower electronic states in our DFT code, 3 runs (180 atoms): 25 to 27 s each on one H100.", "HSE06 in our DFT code: both charges' relaxations, the points of both curves, and the searches for lower electronic states (180 atoms): 244 s on one H100.", "HSE06 relaxation of the perfect supercell, and band edges in the primitive cell, in our DFT code (180 atoms): 14 s on one H100.", "HSE06 electron–phonon couplings with the band edges in our DFT code (180 atoms): 223 s on one H100.", "DD-r²SCAN in our DFT code: both charges' relaxations, the points of both curves, and the searches for lower electronic states (180 atoms): 467 s on one H100.", "DD-r²SCAN relaxation of the perfect supercell, and band edges in the primitive cell, in our DFT code (180 atoms): 16 s on one H100.", "HISS in our DFT code: both charges' relaxations, the points of both curves, and the searches for lower electronic states (180 atoms): 443 s on one H100.", "HISS relaxation of the perfect supercell, and band edges in the primitive cell, in our DFT code (180 atoms): 27 s on one H100.", "r²SCAN in our DFT code: both charges' relaxations, the points of both curves, and the searches for lower electronic states (180 atoms): 906 s on 32 vCPUs (Intel Xeon 6975P-C).", "r²SCAN relaxation of the perfect supercell, and band edges in the primitive cell, in our DFT code (180 atoms): 18 s on 32 vCPUs (AMD EPYC)."]}